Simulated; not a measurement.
{"formula": "Sc3CoAl3Si2", "space_group": "P-62m", "property": "plasma frequency and Fermi velocity", "method": {"name": "r²SCAN", "program": "The DFT code and BoltzTraP2 26.3.1", "known_error": "In our tests on 28 metals, its plasma frequencies missed the measured ones by 13% in the median and were mostly too high, most of all in the magnets Fe and FeSn, at 1.7 and 2.6 times the measured."}, "notes": ["BoltzTraP2 interpolated the bands from 126 irreducible k-points. The sums over the Fermi surface are at 300 K, without spin–orbit coupling. The plasma frequency is Drude's, unscreened. All electrons are taken to have one mean free path λ, which isn't calculated. Correlations that make electrons heavier are left out."], "structure": {"cell": {"a": 6.556, "c": 3.966}, "sites": [["Sc", "3f", 0.4062, 0, 0], ["Co", "1a", 0, 0, 0], ["Al", "3g", 0.7648, 0, 0.5], ["Si", "2d", "1/3", "2/3", 0.5]], "relaxed_in": "r²SCAN", "starting_structure": "a calculated one from the Open Quantum Materials Database"}, "values": {"plasma_frequency_eV": 2.86, "rms_fermi_velocity_1e5_m_per_s": 4.16, "resistivity_times_mean_free_path_1e-16_ohm_m2": 26.3, "lowest_plasma_frequency_eV": 2.78, "highest_plasma_frequency_eV": 3.02, "resistivity_times_mean_free_path_along_best_axis_1e-16_ohm_m2": 21.6, "resistivity_times_mean_free_path_along_worst_axis_1e-16_ohm_m2": 29.4}, "ground_state": {"method": "r²SCAN", "program": "dft", "energy_above_hull_meV_per_atom": 0, "magnetic_order": "none"}, "notes_on_the_results": {"notes": ["The plasma frequency is 2.78 eV in the ab plane and 3.02 along c, with a root mean square of 2.86. On their own k-mesh, these sums have 0.30 states per eV and atom at the Fermi level.", "The resistivity times λ is 29.4 × 10⁻¹⁶ Ω m² in the ab plane and 21.6 along c, with a harmonic mean of 26.3."]}, "run_times": {"this_property": ["r²SCAN single point with band energies, 2 runs (9 atoms, 360 k-points): 17 s (bands at 56 k-points) and 21 s (bands at 126 k-points) on 4 vCPUs (AMD EPYC).", "r²SCAN single point with band energies (9 atoms, 360 k-points, bands at 320 k-points): 17 s on 16 vCPUs (AMD EPYC).", "BoltzTraP2, band interpolation and Boltzmann transport, 2 runs (9 atoms, 6 bands): 4 s (126 irreducible k-points) and 5 s (56 irreducible k-points) on 4 vCPUs.", "Together these used 7.7 vCPU-minutes."]}}